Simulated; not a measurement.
{"material": "Pm-3m TaIr₃(100) on P4/mbm Mo₃B₂(100)", "family": "joints between two conductors", "design": {"substrate": "Mo3B2", "film": "TaIr3", "fit": 1}, "method": "One abrupt interface between two stoichiometric slabs in vacuum, at 0 K, with the film strained to the substrate. Indices are on the axes of each space group's standard setting. Each crystal was relaxed beforehand in r²SCAN+rVV10 in VASP. The learned potential PET-MAD ranked its faces and endings, and with D3 chose the arrangement, and but for magnetic metals and some other magnets set the film's thinning and inner displacements and each slab's far face, which DFT holds as they are. r²SCAN+rVV10 in our DFT code (PAW, 480 eV, dipole correction) relaxed up to 6 Å on each side of the interface, and the same atoms of each slab alone, for up to three pairs of endings. The values are those of the pair with the highest work of separation less the cost of its two cuts, which is the potential's less what the bare slabs gain in DFT.", "check_against_measurements": {"summary": "The works were compared with published values for 30 pairs. The 6 pairs of solid elements, whose values rest on estimated surface energies, were 0.27 J/m² off (root mean square), but the 24 of a metal on a carbide, nitride or boride, mostly measured as liquid drops and then raised by 28% (the median by which the solid metals' calculated surface energies exceed their liquids' measured surface tensions), were 1.3 J/m² too high on average, and their differences hardly beat predicting none (1.15 against 1.26 J/m²). The work functions of 41 faces, nearly all of elements, were 0.31 eV off, and 0.11 eV too low on average. Works between other compounds, and the distance, are unchecked. About a fifth of the library was added after this comparison: most of its magnets, ordered alloys and semimetals, every crystal of over 24 atoms, and those with Pr, Nd or a noble gas.", "properties": {"work of separation": {"bar": "missed, with an error in a change of 1.18 J/m², against a bar of 0.45 and 1.44 for predicting no change", "least_change_taken_as_resolved": "1.45 J/m²"}, "contact potential": {"bar": "missed, with an error in a change of 0.41 eV, against a bar of 0.30 and 0.82 for predicting no change", "least_change_taken_as_resolved": "0.45 eV"}}}, "warnings": ["Nothing tests how far the two crystals would react in time, or whether this interface could be grown. Other faces, endings or oxygen contents can give very different values."], "substrate": {"formula": "Mo3B2", "space_group": "P4/mbm", "lattice_lengths_A": [6.01, 6.01, 3.142], "face": "(100)", "cells_in_the_ending": 1, "outer_planes_before_relaxing": "Mo, B at 0.4 Å, Mo at 1.0 Å, B at 1.7 Å", "on_the_relaxed_bare_face": "each element's outermost atom lies at a depth of 0.0 Å for Mo and 0.3 Å for B", "bare_work_function_eV": 4.53}, "film": {"formula": "TaIr3", "space_group": "Pm-3m", "lattice_lengths_A": [3.886, 3.886, 3.886], "face": "(100)", "cells_in_the_ending": 1, "outer_planes_before_relaxing": "TaIr, Ir₂ at 1.9 Å", "on_the_relaxed_bare_face": "each element's outermost atom lies at a depth of 0.0 Å for Ta and 0.0 Å for Ir", "note": "The lattice lengths are the unstrained crystal's, and the bare levels the strained film's.", "bare_work_function_eV": 5.15}, "fit": "5 cells of TaIr₃(100) on 4 of Mo₃B₂(100), with [02-1] along [01-2], in 75.5 Å² and 140 atoms; the film is strained by +2.3% and −2.2% in the plane and +0.2% along its normal", "values": {"work_of_separation_J_per_m2": 5.51, "shortest_distance_across_A": 2.17, "contact_potential_eV": 0.61}, "standard_errors": {"work_of_separation_J_per_m2": 0.12, "contact_potential_eV": 0.13, "shortest_distance_across_A": 0.04}, "definitions": {"work_of_separation_J_per_m2": "The energy to part the interface into two relaxed slabs, with the film still strained.", "shortest_distance_across_A": "The shortest distance between an atom of the substrate and one of the film.", "contact_potential_eV": "The film's work function less the substrate's, on the bare faces that join.", "standard_errors": "Rough allowances for tied endings, a field in a slab, charge in r²SCAN's bands or a semimetal's gap on the k-mesh. They aren't statistical, and leave out the method's own error."}, "search": ["the learned potential PET-MAD, with D3's dispersion, relaxed 48 placings of 6 pairs of endings, and has a work of separation of 5.56 J/m² for this one", "Mo₃B₂ ends, before relaxing and in one cell of its face, in Mo, B at 0.4 Å, Mo at 1.0 Å, B at 1.7 Å", "TaIr₃ ends, before relaxing and in one cell of its face, in TaIr, Ir₂ at 1.9 Å"], "other_endings": ["in the same DFT with Mo₃B₂ ending in B, Mo at 0.4 Å, Mo at 1.3 Å, B at 1.7 Å and TaIr₃ ending in Ir₂, TaIr at 1.9 Å, which ranks 0.04 J/m² behind: contact potential +0.36 eV and work of separation 5.75 J/m², with a bare work function of 4.67 eV for Mo₃B₂, a bare work function of 5.03 eV for TaIr₃ and Ir–B nearest across (its joined cell's furthest atom, of B, moved 1.26 Å; less sure, for a rearranged joined cell and the start of a reaction or of mixing)", "in the same DFT with Mo₃B₂ ending in B, Mo at 0.4 Å, Mo at 1.3 Å, B at 1.7 Å, which ranks 0.07 J/m² behind: contact potential +0.48 eV and work of separation 5.71 J/m², with a bare work function of 4.67 eV for Mo₃B₂ and Ir–B nearest across (its joined cell's furthest atom, of Mo, moved 0.25 Å)", "another pair of endings ties with the first, in this ranking or in the potential's alone, so its values could have come first"], "bonding": "shortest distance across 2.17 Å (Ir–B, the film's atom first); contacts within 1.17 times their covalent radii and 0.7 Å of both atoms' shortest: Ir–B 4.0 per nm² at 2.17–2.57 Å, Ta–B 4.0 per nm² at 2.36–2.68 Å, Ir–Mo 13.2 per nm² at 2.53–3.16 Å, Ta–Mo 13.2 per nm² at 2.60–3.29 Å", "structure": {"cell_A": [[6.284, 6.01, 0.0], [-6.284, 6.01, 0.0], [0.0, 0.0, 35.84]], "symbols": "Mo B Mo B Mo Mo B Mo B Mo Mo B Mo B Mo Mo B Mo B Mo Mo B Mo B Mo Mo B Mo B Mo Mo B Mo B Mo Mo B Mo B Mo Mo B Mo B Mo Mo B Mo B Mo Mo B Mo B Mo Mo B Mo B Mo Mo B Mo B Mo Mo B Mo B Mo Mo B Mo B Mo Mo B Mo B Mo Ir Ir Ta Ir Ir Ir Ta Ir Ir Ir Ta Ir Ir Ir Ta Ir Ir Ir Ta Ir Ir Ir Ta Ir Ir Ir Ta Ir Ir Ir Ta Ir Ir Ir Ta Ir Ir Ir Ta Ir Ir Ir Ta Ir Ir Ir Ta Ir Ir Ir Ta Ir Ir Ir Ta Ir Ir Ir Ta Ir", "substrate_atoms": 80, "positions_from_the_learned_potential_A": [[-1.57, 6.93, 6.82], [3.14, 5.4, 7.17], [3.14, 3.01, 7.58], [-3.14, 6.7, 8.4], [4.71, 4.94, 8.76], [-1.57, 8.0, 9.58], [3.14, 3.67, 9.98], [-3.14, 6.01, 10.69], [-3.14, 8.34, 11.32], [-1.57, 10.05, 11.7], [-1.57, 7.05, 12.61], [3.16, 5.32, 13.03], [-3.12, 9.02, 13.65], [-3.14, 6.68, 14.36], [4.74, 4.99, 14.75], [-1.58, 7.91, 15.61], [3.14, 3.69, 15.92], [-3.22, 6.09, 16.81], [-3.21, 8.41, 17.31], [-1.48, 9.89, 17.43], [-4.71, 6.93, 6.82], [-0.0, 5.4, 7.17], [0.0, 3.01, 7.58], [0.0, 0.69, 8.4], [1.57, 4.94, 8.76], [1.57, 1.99, 9.58], [-0.0, 3.67, 9.98], [0.0, 12.02, 10.69], [0.0, 2.33, 11.32], [1.57, 4.04, 11.7], [-4.71, 7.06, 12.61], [-0.0, 5.33, 13.0], [-0.01, 3.0, 13.61], [-0.0, 0.67, 14.36], [1.56, 4.99, 14.7], [1.6, 1.98, 15.54], [-0.04, 3.69, 15.81], [0.02, 0.24, 17.03], [0.02, 2.43, 17.09], [1.46, 4.09, 17.42], [1.57, 6.93, 6.82], [-0.0, 11.41, 7.17], [0.0, 9.02, 7.58], [0.0, 6.7, 8.4], [-4.71, 4.94, 8.76], [1.57, 8.0, 9.58], [-0.0, 9.68, 9.98], [0.0, 6.01, 10.69], [0.0, 8.34, 11.32], [1.57, 10.05, 11.7], [1.58, 7.05, 12.61], [-0.0, 11.34, 13.01], [0.01, 9.0, 13.65], [-0.0, 6.68, 14.36], [-4.72, 5.02, 14.7], [1.61, 7.88, 15.6], [0.05, 9.63, 15.86], [-0.05, 6.06, 16.79], [0.06, 8.29, 17.3], [1.53, 10.04, 17.42], [4.71, 6.93, 6.82], [-3.14, 5.4, 7.17], [-3.14, 3.01, 7.58], [3.14, 6.7, 8.4], [-1.57, 4.94, 8.76], [-1.57, 1.99, 9.58], [-3.14, 3.67, 9.98], [3.14, 6.01, 10.69], [3.14, 8.34, 11.32], [-1.57, 4.04, 11.7], [4.71, 7.04, 12.6], [-3.15, 5.33, 13.01], [3.12, 9.01, 13.64], [3.15, 6.64, 14.36], [-1.58, 5.01, 14.7], [-1.59, 1.92, 15.51], [-3.18, 3.68, 15.87], [3.26, 6.01, 16.87], [3.15, 8.32, 17.36], [-1.58, 3.92, 17.4], [-3.84, 8.02, 29.02], [-0.07, 0.81, 29.0], [0.56, 2.61, 27.22], [-4.47, 6.22, 27.18], [-3.84, 8.02, 25.21], [-0.07, 0.81, 25.2], [0.58, 2.62, 23.31], [-4.46, 6.22, 23.27], [-3.82, 8.0, 21.27], [-0.08, 0.82, 21.39], [0.49, 2.45, 19.39], [-4.46, 6.18, 19.34], [-0.07, 6.82, 29.02], [-2.58, 5.62, 29.0], [-1.95, 7.42, 27.22], [-0.7, 5.02, 27.18], [-0.07, 6.82, 25.21], [-2.58, 5.62, 25.2], [-1.96, 7.43, 23.31], [-0.71, 5.01, 23.27], [-0.07, 6.84, 21.35], [-2.54, 5.66, 21.3], [-1.93, 7.33, 19.1], [-0.57, 5.03, 19.46], [1.19, 10.42, 29.02], [-1.32, 9.22, 29.0], [-0.7, 11.03, 27.22], [0.56, 8.62, 27.18], [1.19, 10.43, 25.21], [-1.33, 9.22, 25.2], [-0.71, 11.01, 23.31], [0.57, 8.63, 23.28], [1.18, 10.43, 21.35], [-1.34, 9.2, 21.33], [-0.68, 11.15, 19.53], [0.43, 8.64, 19.4], [-1.32, 3.21, 29.02], [2.45, 8.02, 29.0], [-3.21, 3.81, 27.22], [4.33, 7.42, 27.18], [-1.33, 3.21, 25.21], [2.44, 8.02, 25.2], [-3.21, 3.82, 23.31], [4.32, 7.42, 23.27], [-1.3, 3.19, 21.31], [2.43, 8.01, 21.32], [-3.21, 3.82, 19.55], [4.21, 7.46, 19.17], [3.7, 5.61, 29.02], [1.19, 4.42, 29.0], [1.82, 6.22, 27.22], [3.07, 3.81, 27.18], [3.7, 5.62, 25.21], [1.19, 4.41, 25.2], [1.8, 6.21, 23.31], [3.08, 3.82, 23.27], [3.66, 5.63, 21.28], [1.2, 4.41, 21.33], [1.77, 6.26, 19.39], [3.05, 3.78, 19.44]], "relaxed_positions_A": [[-1.57, 6.93, 6.82], [3.14, 5.4, 7.17], [3.14, 3.01, 7.58], [-3.14, 6.7, 8.4], [4.71, 4.94, 8.76], [-1.57, 8.0, 9.58], [3.14, 3.67, 9.98], [-3.14, 6.01, 10.69], [-3.14, 8.34, 11.32], [-1.57, 10.05, 11.7], [-1.57, 7.07, 12.59], [3.15, 5.33, 13.01], [-3.12, 9.01, 13.66], [-3.13, 6.67, 14.34], [4.72, 5.01, 14.73], [-1.58, 7.89, 15.6], [3.14, 3.68, 15.91], [-3.19, 6.09, 16.89], [-3.2, 8.39, 17.35], [-1.53, 9.94, 17.42], [-4.71, 6.93, 6.82], [-0.0, 5.4, 7.17], [0.0, 3.01, 7.58], [0.0, 0.69, 8.4], [1.57, 4.94, 8.76], [1.57, 1.99, 9.58], [-0.0, 3.67, 9.98], [0.0, 12.02, 10.69], [0.0, 2.33, 11.32], [1.57, 4.04, 11.7], [-4.7, 7.07, 12.6], [0.0, 5.34, 13.01], [-0.0, 3.01, 13.64], [0.01, 0.67, 14.35], [1.57, 5.0, 14.71], [1.61, 1.92, 15.55], [-0.02, 3.69, 15.85], [0.02, 0.2, 16.99], [0.02, 2.41, 17.12], [1.51, 4.08, 17.42], [1.57, 6.93, 6.82], [-0.0, 11.41, 7.17], [0.0, 9.02, 7.58], [0.0, 6.7, 8.4], [-4.71, 4.94, 8.76], [1.57, 8.0, 9.58], [-0.0, 9.68, 9.98], [0.0, 6.01, 10.69], [0.0, 8.34, 11.32], [1.57, 10.05, 11.7], [1.58, 7.07, 12.59], [0.01, 11.34, 13.02], [0.0, 9.0, 13.67], [0.0, 6.68, 14.37], [-4.71, 5.02, 14.72], [1.61, 7.89, 15.6], [0.03, 9.67, 15.89], [-0.03, 6.09, 16.83], [0.05, 8.36, 17.28], [1.52, 10.06, 17.43], [4.71, 6.93, 6.82], [-3.14, 5.4, 7.17], [-3.14, 3.01, 7.58], [3.14, 6.7, 8.4], [-1.57, 4.94, 8.76], [-1.57, 1.99, 9.58], [-3.14, 3.67, 9.98], [3.14, 6.01, 10.69], [3.14, 8.34, 11.32], [-1.57, 4.04, 11.7], [4.72, 7.06, 12.58], [-3.15, 5.33, 13.01], [3.12, 9.01, 13.65], [3.15, 6.66, 14.34], [-1.59, 5.0, 14.71], [-1.58, 1.9, 15.52], [-3.17, 3.69, 15.9], [3.22, 6.05, 16.87], [3.15, 8.35, 17.36], [-1.57, 3.93, 17.41], [-3.89, 8.04, 29.06], [-0.12, 0.83, 29.04], [0.51, 2.63, 27.26], [-4.52, 6.23, 27.22], [-3.89, 8.04, 25.25], [-0.12, 0.82, 25.24], [0.52, 2.64, 23.35], [-4.51, 6.24, 23.31], [-3.88, 8.01, 21.31], [-0.13, 0.84, 21.42], [0.46, 2.48, 19.44], [-4.52, 6.19, 19.36], [-0.12, 6.83, 29.06], [-2.63, 5.63, 29.04], [-2.0, 7.44, 27.26], [-0.75, 5.03, 27.22], [-0.12, 6.84, 25.25], [-2.63, 5.63, 25.24], [-2.01, 7.44, 23.35], [-0.75, 5.03, 23.31], [-0.11, 6.86, 21.37], [-2.6, 5.67, 21.34], [-2.03, 7.4, 19.26], [-0.67, 5.05, 19.49], [1.14, 10.44, 29.06], [-1.37, 9.24, 29.04], [-0.75, 11.04, 27.26], [0.51, 8.64, 27.22], [1.14, 10.44, 25.25], [-1.38, 9.24, 25.24], [-0.76, 11.03, 23.34], [0.52, 8.64, 23.32], [1.13, 10.44, 21.36], [-1.38, 9.21, 21.37], [-0.73, 11.15, 19.58], [0.38, 8.64, 19.4], [-1.37, 3.23, 29.06], [2.4, 8.04, 29.04], [-3.26, 3.83, 27.26], [4.28, 7.44, 27.22], [-1.38, 3.23, 25.25], [2.39, 8.04, 25.24], [-3.26, 3.84, 23.34], [4.27, 7.43, 23.31], [-1.35, 3.2, 21.34], [2.38, 8.03, 21.35], [-3.24, 3.83, 19.59], [4.16, 7.47, 19.19], [3.65, 5.63, 29.06], [1.14, 4.43, 29.04], [1.77, 6.23, 27.26], [3.02, 3.83, 27.22], [3.65, 5.63, 25.25], [1.14, 4.43, 25.24], [1.75, 6.23, 23.34], [3.02, 3.83, 23.3], [3.61, 5.65, 21.31], [1.14, 4.43, 21.35], [1.71, 6.27, 19.45], [2.99, 3.81, 19.48]], "largest_force_eV_per_A": 0.025}, "run_times": ["structure search with the learned potential PET-MAD and D3 (140 atoms): 238 s on 16 vCPUs (AMD EPYC).", "r²SCAN+rVV10 relaxation of a slab in our DFT code, 7 runs (60 to 140 atoms): 60 to 498 s each on 16 vCPUs (AMD EPYC, Intel Xeon).", "r²SCAN+rVV10 single point of a slab in our DFT code, 7 runs (60 to 140 atoms): 51 to 547 s each on 16 vCPUs (Intel Xeon)."]}